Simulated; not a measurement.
{"formula": "SrAs2O6", "space_group": "P-31m", "property": "band gap under pressure", "method": {"name": "r²SCAN, from cells of slightly less and more volume with the shape and atoms relaxed, at 0 K", "program": "dft", "known_error": "In our tests of r²SCAN on nine mostly stiff crystals without moments, the gap's dE/d ln V was on average 1.0 eV from the measured one and its dE/dP 7 meV per GPa, though a soft crystal's error per GPa can be many times that."}, "notes": ["The remaining notes are on the crystal's structure and ground state.", "The gap in r²SCAN is typically 20 to 30% too narrow, by our tests."], "structure": {"cell": {"a": 4.871, "c": 5.461}, "sites": [["Sr", "1a", 0, 0, 0], ["As", "2d", "1/3", "2/3", 0.5], ["O", "6k", 0.3829, 0, 0.31]], "relaxed_in": "r²SCAN", "starting_structure": "a calculated one from the Materials Project"}, "values": {"gap_slope_with_pressure_meV_per_GPa": 63.3, "gap_slope_with_log_volume_eV": -7.42, "least_direct_gap_slope_with_log_volume_eV": -8.07, "hydrostatic_bulk_modulus_GPa": 117}, "ground_state": {"method": "r²SCAN", "program": "dft", "energy_above_hull_meV_per_atom": 0, "band_gap_eV": 4.4, "magnetic_order": "none"}, "notes_on_the_results": {"notes": ["With 2% less and more volume (steps of 0.02 in ln V), and the shape and atoms relaxed, the pressure changes by +2.45 and −2.23 GPa, which is a bulk modulus of 117 GPa. Each 1% of volume changes a by 0.20% and c by 0.59%.", "The r²SCAN gap changes by +150 meV when squeezed and by −147 meV when stretched, so dE/d ln V is −7.42 eV and dE/dP is 63.3 meV per GPa.", "The least direct gap changes by +163 meV when squeezed and by −160 meV when stretched, so its dE/d ln V is −8.07 eV and its dE/dP is 68.9 meV per GPa."]}, "run_times": {"this_property": ["r²SCAN relaxation in a fixed cell, 5 runs (9 atoms, 448 k-points): from 4 s (1 step) to 8 s (4 steps) on 16 vCPUs (AMD EPYC), summing to 28 s.", "r²SCAN single point with band energies, 3 runs (9 atoms, bands at 37 k-points): from 5 s (96 k-points) to 5 s (81 k-points) on 4 vCPUs (AMD EPYC), summing to 15 s.", "Together these used 8.5 vCPU-minutes."]}}